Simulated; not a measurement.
{"formula": "Ag5IO6", "space_group": "R-3c", "property": "relaxed structure and ground state", "method": {"name": "AM05", "program": "VASP 6.6.1", "in_general": "The crystal is relaxed with density functional theory in VASP, a plane-wave PAW code, using AM05, a GGA functional, with spin. DFT starts from a learned potential's guess (PET-MAD or PET-OMat) where that lies near the starting structure, and from the starting structure too where the guess goes far. A few collinear magnetic orders are tried wherever a moment survives, and the relaxation keeps the starting symmetry unless such an order lowers it. All this is at 0 K, for perfectly ordered crystals, without zero-point energy, spin–orbit coupling, a Hubbard U or long-range dispersion forces. VASP gives the energies, forces and stresses, and our own optimiser moves the atoms and the cell, with the stress corrected for the finite cutoff."}, "structure": {"cell": {"a": 5.859, "c": 32.631}, "sites": [["Ag", "12c", 0, 0, 0.1464], ["Ag", "18e", 0.2954, 0, 0.25], ["I", "6b", 0, 0, 0], ["O", "36f", 0.0622, 0.2956, 0.4666]], "relaxed_in": "AM05", "starting_structure": "a measured one from the Crystallography Open Database", "before_relaxation": {"space_group": "R-3c", "cell": {"a": 5.937, "c": 32.147}, "sites": [["Ag", "12c", 0, 0, 0.1555], ["Ag", "18e", 0.3046, 0, 0.25], ["I", "6b", 0, 0, 0], ["O", "36f", 0.033, 0.2779, 0.4659]]}}, "values": {"volume_Å3_per_atom": 13.47, "density_g_per_cm3": 7.83, "band_gap_eV": 0.13, "least_direct_gap_eV": 0.16, "magnetic_order": "none"}, "measured": ["Measured at an unlisted temperature: a = 5.937 Å and c = 32.147 Å (Kovalevskiy and Jansen, Zeitschrift für anorganische und allgemeine Chemie, 2006; COD 1509923). The relaxed volume is 1.1% smaller. In the measured cell, the relaxed fractional coordinates put every atom within 0.30 Å of its measured place."], "notes_on_the_results": {"notes": ["Relaxed Ag₅IO₆: space group R-3c, 24 atoms in the primitive cell, 13.47 Å³ per atom, 7.83 g/cm³", "Neighbours: Ag1 has 6 O (3 at 2.47 and 3 at 2.62 Å) and 3 Ag at 2.92 Å. Ag2 has 6 O (2 at 2.16, 2 at 2.78 and 2 at 2.82 Å, the nearest two 161° apart) and 4 Ag (2 at 2.92 and 2 at 3.00 Å). I has 6 O at 1.92 Å [IO₆ octahedron]. O has 1 I at 1.92 Å and 5 Ag (1 at 2.16 and 4 at 2.47 to 2.82 Å).", "DFT ends in this structure both from the starting structure and from a learned potential's guess.", "Elemental O couldn't be calculated in AM05, so there is no formation energy.", "Magnetism: no moments. No lower state came from starting with parallel or opposed spins.", "Band gap (AM05): 0.13 eV, indirect, from a point near k = (0, 0.31, 0.06) to Γ. The least direct gap is 0.16 eV, at Γ. Here k is in the reciprocal axes of the conventional cell."]}, "run_times": {"this_calculation": ["VASP, AM05 single point, 7 runs (24 atoms): from 43 s (32 k-points, light settings) to 3.1 min (128 k-points) on 32 vCPUs, summing to 12 min.", "The learned potential PET-OMat, finite-difference Hessian to precondition DFT's relaxation, 2 runs (24 atoms): 9 to 10 s each on 4 vCPUs.", "VASP, AM05 relaxation, 2 runs (24 atoms): 4.7 min (64 k-points, 5 steps) and 6.7 min (32 k-points, 7 steps) on 32 vCPUs (Intel Xeon).", "VASP, AM05 single point with band energies (24 atoms, 64 k-points, bands at 76 k-points): 3.9 min on 32 vCPUs (Intel Xeon).", "Together these used 14 vCPU-hours."]}}